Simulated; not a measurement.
{"formula": "NaPuBe2H8", "space_group": "P-3", "property": "band gap", "method": {"name": "HSE06, without phonons or spin–orbit coupling", "program": "dft", "known_error": "We have no test on such magnets, and in our tests on four magnetic dioxides of actinides HSE06 missed the measured gap by 0.3 eV on average."}, "notes": ["The least direct gap is taken within one spin.", "HSE06 with spin–orbit coupling isn't set up here for magnets.", "Spin–orbit coupling, which is left out, splits a partly filled f shell, and may change this gap markedly.", "The remaining notes are on the crystal's structure and ground state.", "A partly filled 5f shell has several states in r²SCAN, and a calculation can end in one that is up to 0.1 eV per atom above the lowest, with another gap and another ranking of the magnetic orders. In our tests, r²SCAN's volumes for metals with moments on plutonium ran from 6% too small to 10% too large.", "The ground state's moments on plutonium are the spins alone, without the orbital moments that spin–orbit coupling brings. The real moments on plutonium, and their order, may be quite different, and in many such metals they vanish.", "DFT can miss strong correlation in the 5f bands of plutonium, so the real states at the Fermi level may be quite different.", "r²SCAN can give a metal moments that are too large, or that the real one lacks, and can choose the wrong order."], "caution": "The crystal's structure or ground state is in some doubt; see the notes after the results.", "values": {"band_gap_eV": 1.97, "gap_type": "indirect, but nearly direct", "valence_top_at": "Γ", "conduction_bottom_at": "A", "least_direct_gap_eV": 1.99, "least_direct_gap_at": "Γ", "band_gap_with_spin_orbit_eV": null}, "structure": {"cell": {"a": 4.505, "c": 7.181}, "sites": [["Na", "1a", 0, 0, 0], ["Pu", "1b", 0, 0, 0.5], ["Be", "2d", "1/3", "2/3", 0.2949], ["H", "2d", "1/3", "2/3", 0.4996], ["H", "6g", 0.0898, 0.3292, 0.2437]], "relaxed_in": "r²SCAN", "starting_structure": "a calculated one from the Alexandria database"}, "ground_state": {"method": "r²SCAN", "program": "dft", "energy_above_hull_meV_per_atom": 24, "band_gap_eV": 0.0, "band_gap_with_spin_orbit_eV": 0.0, "magnetic_order": "ferromagnetic", "kind_of_order_is_decided_in_this_method": false}, "notes_on_the_results": {"notes": ["Both edges belong to the majority spin.", "The structure was relaxed as a metal's, since r²SCAN leaves it no gap.", "The remaining notes are on the crystal's structure and ground state.", "The magnetic order is undecided, since the lowest states are too close to rank with confidence.", "The ground state's bands, in r²SCAN, touch or overlap only slightly, and that functional can close a real gap.", "Spin–orbit coupling takes the ground state's density of states at the Fermi level from 0.03 to 0.26 per eV per atom."]}, "run_times": {"this_property": ["HSE06 single point with band energies, 2 runs (12 atoms, 144 k-points, bands at 3 k-points, spin-polarised): 95 s to 8.3 min each on 16 vCPUs (Intel Xeon).", "PBEsol+U single point, 2 runs (12 atoms, 32 k-points, spin-polarised): 4 to 8 s each on 4 vCPUs (Intel Xeon).", "PBEsol+U search for the lowest filling of the orbitals (12 atoms, 32 k-points, spin-polarised, light settings): 50 s on 4 vCPUs (Intel Xeon).", "Together these used 2.7 vCPU-hours."]}}